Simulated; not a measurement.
{"formula": "Cu4TiS4", "space_group": "I-42m", "property": "quasiparticle band gap", "method": {"name": "G₀W₀ from r²SCAN with the DFT code's correction for the incomplete basis, without phonons or spin–orbit coupling, but for the values that name the coupling", "program": "The DFT code, with the basis correction from", "known_error": "In our tests on 40 compounds of Cu, G₀W₀ from r²SCAN with the basis correction and the self-energy's diagonal alone missed 26 measured band gaps by 0.3 eV on average (by 14% in the median) and by 0.8 at worst, and was too wide in 6 and too narrow in 20. It lay from 0.19 eV below to 0.78 eV above the 14 measured optical gaps, which excitons can lower, and differed from them by 7% in the median. Spin–orbit coupling was included in those tests."}, "notes": ["For the gap with spin–orbit coupling, each band edge is moved as the coupling moves it in r²SCAN.", "Coordinates of k are in the reciprocal axes of the conventional cell."], "caution": "Some of these results are doubtful; see the notes after them.", "structure": {"cell": {"a": 5.414, "c": 10.552}, "sites": [["Cu", "4c", 0, 0.5, 0], ["Cu", "4e", 0, 0, 0.2585], ["Ti", "2a", 0, 0, 0], ["S", "8i", 0.2442, 0.2442, 0.1253]], "relaxed_in": "r²SCAN", "starting_structure": "a calculated one from the Materials Project"}, "values": {"band_gap_eV": 2.29, "gap_type": "indirect", "valence_top_at": "near k = (0.43, 0.43, 0)", "conduction_bottom_at": "zone-boundary point k = (0, 0, 1)", "least_direct_gap_eV": 2.57, "least_direct_gap_at": "near k = (0.23, 0.16, 1)", "numerical_error_eV": 0.25, "quasiparticle_weight_at_valence_top": 0.7, "quasiparticle_weight_at_conduction_bottom": 0.71, "gap_between_the_same_states_in_r²SCAN_eV": 1.6, "gap_between_the_same_states_with_bare_exchange_eV": 11.9, "band_gap_with_spin_orbit_eV": 2.29, "least_direct_gap_with_spin_orbit_eV": 2.53}, "ground_state": {"method": "r²SCAN", "program": "dft", "energy_above_hull_meV_per_atom": 0, "band_gap_eV": 1.6, "magnetic_order": "none"}, "notes_on_the_results": {"notes": ["In r²SCAN the conduction-band bottom is at a point near k = (0.23, 0.16, 1), where G₀W₀'s band is too near its own bottom to tell which is lower.", "On 32 k-points, with the screening and the empty bands cut off at 100 eV, G₀W₀'s gap is an unconverged 2.26 eV between the final edge states. Extrapolating the mesh, from 16 and 32 points, changes that by −0.05 eV. The DFT code's own correction for the incomplete basis, taken from two further runs on that finer mesh, one without it and one with it and with the program's own choice of bands and screening cutoff, changes it by +0.08 eV. An edge lies between the mesh's points, where the correction is interpolated. The numerical error is about ±0.25 eV, mostly from the basis. The basis's share of that error isn't measured for this crystal, but is taken as 40% of the correction, and at least 0.25 eV.", "The compact d levels of Cu and Ti converge very slowly with the basis in GW, so where they form a band edge, the gap rests on the DFT code's correction for that basis, and may be off by a few tenths of an eV. Its accuracy isn't established for Ti, where the error may be larger.", "Spin–orbit coupling changes r²SCAN's gap by under 0.02 eV.", "As is usual, this G₀W₀ takes only the self-energy's diagonal, and linearises the quasiparticle equation. The weights Z are from the runs without the basis correction.", "The DFT code gives the quasiparticle levels and their correction for the basis, and our own scripts extrapolate them in k-points and interpolate them onto a denser mesh of k-points."]}, "run_times": {"this_property": ["G₀W₀@r²SCAN quasiparticle energies with their ground state, 2 runs (9 atoms, 407 bands, 100 eV screening cutoff): 19 s (16 k-points) and 35 s (32 k-points) on 4 vCPUs (AMD EPYC).", "r²SCAN single point with band energies, 2 runs (9 atoms, 75 k-points): 9 s (bands at 6 k-points) and 9 s (bands at 4 k-points) on 4 vCPUs (AMD EPYC).", "G₀W₀@r²SCAN quasiparticle energies without the basis correction, with their ground state (9 atoms, 32 k-points, 407 bands, 100 eV screening cutoff): 33 s on 4 vCPUs (Intel Xeon).", "G₀W₀@r²SCAN quasiparticle energies with the basis correction, with their ground state (9 atoms, 32 k-points, 281 bands, 101 eV screening cutoff): 34 s on 4 vCPUs (Intel Xeon).", "r²SCAN+SOC single point with band energies (9 atoms, 75 k-points, with a search for the band edges over many further k-points): 21 s on 16 vCPUs (AMD EPYC).", "Together these used 15 vCPU-minutes."]}}